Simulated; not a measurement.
{"formula": "InAl4S7", "space_group": "Pmn2_1", "property": "lattice thermal conductivity", "of": {"temperature_K": 300}, "method": {"name": "the phonons' Boltzmann equation with three-phonon, four-phonon and isotope scattering but none by spins, and wave-like tunnelling between branches, on forces from r²SCAN", "program": "The DFT code, phono3py 4.13 and FourPhonon 1.3, with our own scripts for the force constants", "known_error": "In our test of r²SCAN near 300 K on 44 crystals that are bonded in three dimensions, it lay typically 13% above single crystals' measured values and 50% above polycrystals', and one in ten was off by a factor of 2. None of those was a metal or a magnet, or held hydrogen."}, "notes": ["The crystal is taken as perfectly ordered, and any mixing of its elements on one kind of site, as in a solid solution, would usually lower the conductivity, and greatly if their masses differ widely.", "The conductivity is a mean over directions, for the perfect lattice as it is at 0 K, whether or not that survives to this temperature.", "The force constants were fitted to the forces in 36 randomly displaced supercells, with Born charges found by perturbation theory with PBEsol, on the crystal as relaxed in that.", "The forces are those of the antiferromagnetic state that was calculated, at 0 K. Heat that the spins carry is left out, and so is their scattering of phonons. That scattering would lower the lattice's part, above all where the spins are disordered. In our test at 300 K, MnF₂, MnO and MnTe, and NiO and Fe₂O₃ with a U, came out at 0.7 to 1.4 times their measured conductivities, but Cr₂O₃ at 3.4 times.", "The strongest bonds set the cubic forces' share, which says little of a loosely held atom.", "The carriers' medians are weighted by the heat that each mode carries, and that of the free path needn't be the product of the other two. These medians follow whichever modes still carry the heat, so more scattering can raise them.", "Branches are counted from the lowest at each wavevector.", "The phonons' mesh has 243 wavevectors, and a listed mode's share of the heat is that of all its equivalent wavevectors together. The modes nearest Γ also stand for the longer waves that the mesh misses, so their shares, and those of the lowest frequencies, depend on the mesh.", "Tunnelling between branches is in the conductivity, and is left out of the shares of the heat and of the medians.", "An element's sites are numbered in the order in which the structure lists them.", "The heat capacity and the diffusivity too are the vibrations' alone.", "Wavevectors q are in the reciprocal axes of the conventional cell.", "The remaining notes are on the crystal's structure and ground state.", "r²SCAN can choose the wrong magnetic order, or give one to a crystal that really has none."], "caution": "The crystal's structure or ground state is in some doubt; see the notes after the results.", "structure": {"cell": {"a": 15.118, "b": 6.391, "c": 6.035}, "sites": [["In", "2a", 0, 0.0629, 0], ["Al", "4b", 0.1238, 0.3432, 0.4881], ["Al", "4b", 0.2446, 0.8214, 0.496], ["S", "2a", 0, 0.16, 0.5776], ["S", "4b", 0.1233, 0.6673, 0.6066], ["S", "4b", 0.126, 0.3202, 0.1105], ["S", "4b", 0.2448, 0.1621, 0.6153]], "relaxed_in": "r²SCAN", "starting_structure": "a calculated one from the Alexandria database"}, "values": {"conductivity_W_per_m_K": 3.2, "conductivity_by_axis_W_per_m_K": {"a": 2.3, "b": 3.2, "c": 4.1}, "isotopically_pure_conductivity_W_per_m_K": 3.3, "conductivity_in_100_nm_grains_W_per_m_K": 1.9, "conductivity_by_axis_within_one_100_nm_grain_W_per_m_K": {"a": 1.3, "b": 1.9, "c": 2.4}, "frequency_below_which_heat_is_carried_in_100_nm_grains_cm-1": {"50%": 56, "90%": 184}, "percent_of_heat_by_the_lowest_three_branches_in_100_nm_grains": 41, "lattice_thermal_diffusivity_mm2_per_s": 2.2, "isochoric_heat_capacity_MJ_per_m3_K": 1.46, "heat_carriers": {"median_free_path_nm": 89, "median_speed_km_per_s": 2.1, "median_lifetime_ps": 37, "percent_of_heat_capacity_that_carries_half_the_heat": 0.48}, "frequency_below_which_heat_is_carried_cm-1": {"50%": 32, "90%": 141}, "percent_of_heat_by_frequency_cm-1": {"0 to 20": 14, "20 to 40": 46, "40 to 60": 11, "60 to 80": 6, "80 to 100": 6, "100 to 120": 4, "120 to 140": 2, "140 to 160": 2, "160 to 180": 2, "180 to 200": 2, "over 200": 4}, "percent_of_heat_by_branch": {"1": 23, "2": 26, "3": 15, "4": 3, "5": 3, "6": 1, "7 to 72": 29}, "modes_that_carry_the_most_heat": [{"branch": 2, "at": "q = (0, 0, 1/9)", "equivalent_wavevectors": 2, "frequency_cm-1": 16, "speed_km_per_s": 2.5, "lifetime_ps": 200, "percent_of_heat": 4.1}, {"branch": 3, "at": "q = (0, 0, 1/9)", "equivalent_wavevectors": 2, "frequency_cm-1": 31, "speed_km_per_s": 4.7, "lifetime_ps": 54, "percent_of_heat": 3.9}, {"branch": 1, "at": "q = (0, 1/9, 1/9)", "equivalent_wavevectors": 4, "frequency_cm-1": 21, "speed_km_per_s": 2.4, "lifetime_ps": 100, "percent_of_heat": 3.3}, {"branch": 2, "at": "q = (1/3, 1/9, 1/9)", "equivalent_wavevectors": 8, "frequency_cm-1": 31, "speed_km_per_s": 2.5, "lifetime_ps": 44, "percent_of_heat": 3.1}, {"branch": 3, "at": "q = (0, 1/9, 0)", "equivalent_wavevectors": 2, "frequency_cm-1": 24, "speed_km_per_s": 3.7, "lifetime_ps": 72, "percent_of_heat": 3.0}, {"branch": 3, "at": "q = (0, 1/9, 1/9)", "equivalent_wavevectors": 4, "frequency_cm-1": 33, "speed_km_per_s": 3.7, "lifetime_ps": 37, "percent_of_heat": 2.9}, {"branch": 2, "at": "q = (0, 1/9, 0)", "equivalent_wavevectors": 2, "frequency_cm-1": 13, "speed_km_per_s": 2.2, "lifetime_ps": 190, "percent_of_heat": 2.9}, {"branch": 1, "at": "q = (0, 1/9, 0)", "equivalent_wavevectors": 2, "frequency_cm-1": 13, "speed_km_per_s": 2.2, "lifetime_ps": 190, "percent_of_heat": 2.8}], "heat_capacity_weighted_anharmonic_linewidth_percent_of_frequency": 1.3, "cubic_forces_at_classical_thermal_displacements_percent_of_harmonic": 18, "four_phonon_percent_of_heat_carrying_phonons_scattering": 12, "tunnelling_percent_of_conductivity": 5}, "ground_state": {"method": "r²SCAN", "program": "dft", "energy_above_hull_meV_per_atom": 69, "magnetic_order": "antiferromagnetic"}, "notes_on_the_results": {"notes": ["The conductivity would be 14% higher without four-phonon scattering, and unchanged in the relaxation-time approximation.", "Our own correction for the longest sound waves, which phono3py's mesh samples poorly, gives 17% of the conductivity.", "The grains' walls are taken to scatter every phonon. The conductivity in grains includes 0.17 W/(m K) of tunnelling, which was calculated again with the walls' scattering added to the modes' widths. The values by axis within one grain include tunnelling.", "Tunnelling isn't calculated again for the mean values without four-phonon scattering and with one isotope of each element, but is held at 0.17 W/(m K).", "By the fitted force constants, the lowest optical mode at Γ is 44 cm⁻¹, with 57% of its kinetic energy on S (22% on S3 and 20% on S4), 29% on Al (17% on Al2 and 12% on Al1) and 14% on In; and the lowest mode of the waves that double the cell, at q = (1/2, 0, 0), is 24 cm⁻¹, moving the atoms mostly along b, with 47% of its kinetic energy on S (15% on S3 and 14% on S4), 31% on In and 22% on Al (12% on Al2 and 11% on Al1). Under 40 cm⁻¹ the fit can be off by tens of cm⁻¹, and can hide a weak instability. A mode can be low because its atoms are heavy, so these shares needn't show which atom is held most loosely.", "A separate calculation of its harmonic spectrum, by frozen waves, found no imaginary mode at its own wavevectors.", "The remaining notes are on the crystal's structure and ground state.", "Where a spin is spread over several atoms, as here, the gap in r²SCAN was typically about half of HSE06's in our tests."]}, "run_times": {"this_property": ["Drawing of randomly displaced supercells: 3 s on 4 vCPUs (AMD EPYC).", "r²SCAN single point, 40 runs (spin-polarised): from 31 s (144 atoms, 2 k-points) to 7.9 min (240 atoms, 2×2×2 k-mesh) on 16 vCPUs, summing to 77 min.", "PBEsol single point (48 atoms, 8 k-points, spin-polarised): 32 s on 4 vCPUs (Intel Xeon).", "PBEsol single point (48 atoms, 40 k-points, spin-polarised): 26 s on 16 vCPUs (Intel Xeon).", "PBEsol relaxation (48 atoms, 16 k-points, spin-polarised, 6 steps): 32 s on 16 vCPUs (Intel Xeon).", "PBEsol single point with band energies, 2 runs (48 atoms, 40 k-points, spin-polarised): 1.7 min (bands at 30 k-points) and 1.9 min (bands at 58 k-points) on 16 vCPUs (Intel Xeon).", "PBEsol DFPT permittivity and Born charges with their ground state (48 atoms, 40 k-points, further k-points of its own for the field's response, spin-polarised): 18 min on 16 vCPUs (Intel Xeon).", "phono3py and FourPhonon, phonon Boltzmann transport with three-phonon scattering and randomly sampled four-phonon processes, after a fit of force constants to given forces (24 atoms, 243 three-phonon q-points): 6.5 min on 16 vCPUs (AMD EPYC).", "Together these used 28 vCPU-hours."]}}